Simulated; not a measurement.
{"formula": "Y6RuCl10", "space_group": "P-1", "property": "band gap", "method": {"name": "HSE06, without phonons or spin–orbit coupling", "program": "dft", "known_error": "We have no test on such magnets, and in our tests on 44 magnetic insulators of 3d metals HSE06 missed the measured gap by 0.7 eV on average."}, "notes": ["Whether the gap is direct is judged in the zone of the magnetic cell, which is twice as large as the crystal's primitive cell and folds its bands.", "In our tests on eight semiconductors of Ru or Ir, HSE06's gaps were 0.3 eV wider than measured on average, and r²SCAN's were the nearer in six.", "An atomic sphere holds only a third to three quarters of a 4d or 5d ion's spin.", "The remaining notes are on the crystal's structure and ground state.", "r²SCAN+rVV10 can choose the wrong magnetic order, or give one to a crystal that really has none."], "structure": {"cell": {"a": 7.05, "b": 8.691, "c": 8.671, "alpha": 109.95, "beta": 97.19, "gamma": 107.37}, "sites": [["Y", "2i", 0.0205, 0.6864, 0.8936], ["Y", "2i", 0.1343, 0.0496, 0.7498], ["Y", "2i", 0.3884, 0.1551, 0.2013], ["Ru", "1a", 0, 0, 0], ["Cl", "2i", 0.0956, 0.373, 0.8323], ["Cl", "2i", 0.1919, 0.7306, 0.6343], ["Cl", "2i", 0.2572, 0.0804, 0.4606], ["Cl", "2i", 0.3738, 0.4743, 0.2863], ["Cl", "2i", 0.4464, 0.8221, 0.0793]], "relaxed_in": "r²SCAN+rVV10", "starting_structure": "a guess, made by putting other elements into another crystal's structure, and relaxing or resizing it with learned potentials"}, "values": {"band_gap_eV": 0.7, "gap_type": "indirect", "least_direct_gap_eV": 0.73, "sizes_of_the_largest_moments_within_atomic_spheres_μB": {"Ru": 0.17}}, "ground_state": {"method": "r²SCAN+rVV10", "program": "dft", "energy_above_hull_meV_per_atom": 23, "band_gap_eV": 0.34, "magnetic_order": "antiferromagnetic"}, "run_times": {"this_property": ["HSE06 single point with band energies (34 atoms, 6 k-points, bands at 7 k-points, spin-polarised): 1.9 min on 32 vCPUs (Intel Xeon).", "PBEsol+U single point (34 atoms, 4 k-points, spin-polarised): 23 s on 4 vCPUs (Intel Xeon).", "HSE06 single point (34 atoms, 6 k-points, spin-polarised): 83 s on 32 vCPUs (Intel Xeon).", "Together these used 1.8 vCPU-hours."]}}